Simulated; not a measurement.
{"material": "amorphous SiO₂/largely crystalline HfO₂ with an oxide layer of 50% Nb and 50% Sc, at 10.9×10¹⁴ cations/cm²", "family": "thinner and thicker dipole layers between amorphous silica and largely crystalline hafnia", "design": {"dopant": "Nb", "codopant": "Sc", "share": 50, "cations": 12}, "added_cations_1e14_per_cm2": {"Nb": 5.44, "Sc": 5.44}, "method": "Learned potentials made this structure. NEP89 quenched the two films, and PET-MAD relaxed them, and then, with every mass set to 25 u, melted the middle of the stack at 5000 K, held it at 3200 K for 4.5 ps, cooled it to 1400 K in 9 ps and then to 100 K, and relaxed it. r²SCAN at 500 eV (PAW, Γ point, dipole correction) then relaxed it for up to 12 steps, towards 0.12 eV/Å. Atoms tagged 0 stayed where the potentials put them, and those tagged 2 moved as one body. The undoped stacks' and crystalline oxides' values were calculated beforehand in the DFT code, with the same PAW files. A threshold shift is the vacuum step of a blank, which is the same stack with a layer of HfO₂, less this stack's. The blank's layer has as many cations as this one. What HSE06 adds to the blank is taken from a blank with eight. No cell was tested for whether bonds still join the silica to the hafnia.", "check_against_measurements": "At this dose the method failed its check. With La, Al and Y, mean shifts from the blank were 0.37 V off, where predicting no shift gives 0.29, though the three came out in the measured order. From the stack with no layer, which wasn't the check's zero, they were 0.20 V off. The measured values were interpolated or scaled from other doses, and the other elements and quantities are unchecked at this one. No measured shift was compared for Nb. Measured with Sc alone, in other stacks: −0.05 V for a whole film of its oxide, with fixed charge taken out (Adachi et al., ECS Transactions 11(4), 157, 2007).", "limits": "There is no silicon channel, gate metal or fixed charge, and the layer was put at the interface by hand. The potentials have no explicit long-range electrostatics. PET-MAD's energies favour large dipoles more than r²SCAN's do, so it probably exaggerates differences between layers. The slab's free faces can set its gap. The melt's height is fixed by an assumed volume for each oxide, which the added thickness mostly repeats.", "note": "This is one small glass. Its step scatters from glass to glass by 0.6 to 1.2 V, depending on the layer, so only the mean of many is a prediction. A state's shares are as the DFT code divides it among the atoms, and another division would give other shares.", "zero_of_the_shifts": "The blank only adds HfO₂ to HfO₂, which should shift nothing, yet its vacuum step lies 0.41 ± 0.05 V from that of the stack with no layer, for an unknown cause. So the zero of these shifts is unsure by about that much, and those from the blank were mostly more negative than the measured ones. This layer's mean shift is negative from the blank and positive from the stack with no layer, so the calculation doesn't show which way it moves a threshold.", "threshold_shift_of_all_cells_V": {"mean": -0.199, "standard_error": 0.065, "cells": 128, "mean_from_the_stack_with_no_layer": 0.211}, "r2SCAN": {"vacuum_step_hafnia_less_silica_eV": -1.186, "slab_gap_eV": 3.405, "highest_filled_state_shares": {"O": 0.95, "Si": 0.0, "Hf": 0.05, "Nb": 0.0, "Sc": 0.0}, "lowest_empty_state_shares": {"O": 0.34, "Si": 0.0, "Hf": 0.04, "Nb": 0.54, "Sc": 0.08}, "threshold_shift_V": -0.618, "largest_force_left_eV_per_angstrom": 0.096, "dopants": {"Nb": {"effective_coordination_number": 4.65, "oxygen_bond_angstrom": 1.917, "share_of_its_oxygens_on_Si": 0.08, "share_of_its_oxygens_on_Hf": 0.46}, "Sc": {"effective_coordination_number": 4.81, "oxygen_bond_angstrom": 2.075, "share_of_its_oxygens_on_Si": 0.21, "share_of_its_oxygens_on_Hf": 0.38}}, "Si_O_Si_bridges": 44, "oxygens_on_one_Si": 8, "O_O_bonds": 0}, "structure_from_the_learned_potentials": {"cell_angstrom": [10.5, 10.5, 31.0], "elements": "O O Si O O O O Si O O O Si O O O Si O Si Si O O O O O O O Si O Si Si O O O Si O O Si O Si O Si O O O O Si O O Si O Si O O O O Si O O Si O O Si Si O O Si Si O Si Si O O O O Hf O O O O O O O O O Hf Hf O Hf Hf O O Hf O Hf O O O Hf O Hf Hf O O O O O O Hf Hf O O O Hf Hf O O Hf O Hf O O Hf O O O Hf O O O O Hf Hf O Hf O O O Hf O O O O Hf Hf O O Nb O O O Sc O O Nb O O O Nb Sc O Sc O O Nb O O O Sc Sc Sc O Nb O O O O O O Nb O", "tags": "100010011000011001001011001001101010111110011001111100111000010011110011221211122212221211122112112121212221221112121211222212211112221121112121111111111111111111111111111111111111", "positions_angstrom": [[6.358, 8.656, 10.097], [10.329, 9.98, 5.656], [3.38, 1.358, 6.359], [6.757, 5.049, 8.553], [0.682, 9.542, 10.2], [6.169, 8.656, 5.855], [4.841, 9.188, 8.038], [3.705, 8.923, 11.899], [5.771, 5.207, 11.121], [3.032, 5.545, 5.43], [8.821, 7.913, 5.732], [7.364, 7.682, 6.399], [7.902, 3.769, 6.584], [8.668, 7.314, 10.441], [3.529, 1.728, 10.691], [0.332, 0.782, 6.474], [10.494, 8.426, 7.764], [4.407, 1.998, 9.309], [10.331, 9.633, 8.853], [9.469, 2.91, 8.58], [9.096, 4.267, 10.769], [4.723, 3.605, 9.18], [4.824, 6.54, 9.097], [5.8, 1.198, 9.417], [10.488, 4.592, 6.876], [1.016, 7.548, 5.465], [10.212, 3.531, 9.858], [3.54, 8.05, 6.093], [9.413, 3.357, 7.019], [7.234, 7.478, 14.144], [0.37, 8.321, 17.595], [0.295, 0.471, 8.077], [0.322, 2.331, 10.748], [10.304, 8.426, 6.134], [7.834, 8.104, 12.764], [1.853, 0.997, 6.038], [0.718, 9.577, 11.82], [9.322, 5.891, 12.686], [4.218, 1.374, 12.152], [4.189, 2.574, 16.034], [9.902, 1.739, 11.97], [9.912, 2.078, 6.152], [6.963, 6.157, 6.095], [7.39, 4.074, 12.833], [0.84, 4.601, 9.354], [3.625, 4.202, 6.197], [1.872, 6.428, 7.596], [2.236, 9.463, 12.266], [7.84, 8.324, 9.47], [3.742, 8.53, 10.331], [5.456, 5.041, 9.53], [8.463, 1.266, 11.482], [3.558, 1.579, 7.966], [3.666, 2.724, 5.507], [3.332, 1.599, 13.477], [4.933, 8.167, 9.326], [4.692, 10.233, 12.064], [4.324, 0.111, 5.892], [2.386, 6.914, 6.112], [5.187, 4.408, 6.564], [7.48, 7.823, 7.998], [9.086, 7.366, 12.022], [4.714, 9.126, 6.436], [2.556, 3.998, 7.42], [10.396, 8.26, 12.306], [8.906, 4.327, 12.377], [6.014, 4.919, 12.708], [0.186, 0.434, 12.546], [6.7, 4.818, 6.941], [1.29, 4.928, 7.832], [10.099, 4.913, 15.609], [8.742, 9.668, 9.318], [6.397, 5.738, 25.505], [1.147, 8.492, 23.745], [2.88, 3.284, 20.095], [1.139, 5.765, 23.553], [9.243, 6.196, 17.777], [8.044, 10.206, 19.75], [4.277, 8.082, 16.656], [4.651, 8.494, 23.733], [4.65, 0.519, 23.548], [6.398, 0.488, 25.501], [0.67, 7.634, 20.498], [2.895, 5.74, 25.499], [9.9, 9.612, 24.042], [8.146, 1.775, 25.138], [2.912, 4.568, 21.858], [8.146, 7.024, 25.135], [1.098, 0.816, 21.503], [6.37, 5.422, 17.857], [8.863, 2.216, 15.82], [4.647, 1.777, 25.131], [4.646, 3.243, 23.742], [4.626, 0.657, 21.481], [6.171, 4.482, 21.79], [9.897, 8.177, 25.57], [4.437, 9.553, 20.229], [8.184, 0.831, 21.441], [6.395, 8.18, 25.557], [4.668, 5.771, 21.401], [4.647, 7.029, 25.126], [2.702, 9.243, 15.112], [6.395, 2.929, 25.566], [6.45, 9.817, 21.813], [1.143, 3.24, 23.742], [9.894, 5.735, 25.505], [8.153, 8.489, 23.744], [10.158, 6.798, 16.108], [9.892, 4.359, 24.035], [9.894, 2.927, 25.562], [2.926, 7.567, 18.604], [10.11, 4.68, 21.819], [9.897, 9.127, 19.566], [2.894, 4.36, 24.035], [9.889, 9.935, 21.636], [2.9, 8.179, 25.556], [2.626, 8.594, 20.359], [9.9, 0.487, 25.514], [9.941, 3.485, 20.21], [3.025, 7.057, 21.538], [2.894, 2.928, 25.562], [2.9, 9.612, 24.031], [8.153, 0.513, 23.557], [4.648, 5.764, 23.549], [5.646, 7.017, 20.116], [1.145, 1.776, 25.134], [2.902, 0.488, 25.499], [2.932, 1.876, 21.583], [2.75, 9.908, 21.982], [4.756, 1.963, 19.834], [6.407, 3.295, 20.128], [6.397, 4.361, 24.036], [8.143, 3.236, 23.742], [1.144, 7.026, 25.134], [9.861, 2.021, 21.706], [4.488, 4.591, 19.712], [8.144, 5.764, 23.553], [1.209, 5.903, 21.42], [1.268, 4.666, 19.826], [5.71, 10.41, 18.356], [1.142, 0.517, 23.553], [4.876, 0.317, 16.109], [6.404, 9.612, 24.031], [6.397, 8.974, 19.85], [6.506, 7.997, 17.914], [1.309, 10.105, 19.821], [10.438, 3.086, 15.957], [8.127, 4.712, 19.856], [1.199, 1.586, 15.989], [4.049, 7.704, 12.863], [2.928, 0.712, 15.218], [6.119, 8.428, 14.86], [7.676, 10.299, 16.552], [3.665, 4.008, 14.986], [6.327, 2.539, 17.924], [9.791, 3.071, 13.007], [6.422, 1.87, 21.6], [2.232, 8.525, 16.993], [8.402, 1.393, 17.685], [9.929, 0.252, 18.231], [4.753, 6.561, 17.917], [3.011, 2.379, 18.228], [10.268, 2.996, 17.853], [7.755, 6.213, 18.805], [1.054, 2.176, 19.932], [2.586, 10.33, 17.43], [1.67, 7.088, 15.717], [3.773, 7.467, 14.764], [6.666, 0.651, 11.064], [1.203, 1.191, 18.081], [4.653, 4.313, 13.351], [6.116, 9.419, 16.573], [8.503, 7.325, 15.149], [6.338, 6.196, 13.692], [5.71, 1.969, 12.141], [1.89, 3.89, 14.9], [8.278, 7.77, 19.867], [4.066, 5.593, 15.913], [4.77, 1.577, 17.744], [8.231, 2.267, 19.771]]}, "structure_after_r2SCAN": {"cell_angstrom": [10.5, 10.5, 31.0], "elements": "O O Si O O O O Si O O O Si O O O Si O Si Si O O O O O O O Si O Si Si O O O Si O O Si O Si O Si O O O O Si O O Si O Si O O O O Si O O Si O O Si Si O O Si Si O Si Si O O O O Hf O O O O O O O O O Hf Hf O Hf Hf O O Hf O Hf O O O Hf O Hf Hf O O O O O O Hf Hf O O O Hf Hf O O Hf O Hf O O Hf O O O Hf O O O O Hf Hf O Hf O O O Hf O O O O Hf Hf O O Nb O O O Sc O O Nb O O O Nb Sc O Sc O O Nb O O O Sc Sc Sc O Nb O O O O O O Nb O", "tags": "100010011000011001001011001001101010111110011001111100111000010011110011221211122212221211122112112121212221221112121211222212211112221121112121111111111111111111111111111111111111", "positions_angstrom": [[6.364, 8.626, 10.101], [10.329, 9.98, 5.656], [3.38, 1.358, 6.359], [6.757, 5.049, 8.553], [0.676, 9.54, 10.201], [6.169, 8.656, 5.855], [4.841, 9.188, 8.038], [3.664, 8.941, 11.863], [5.804, 5.244, 11.059], [3.032, 5.545, 5.43], [8.821, 7.913, 5.732], [7.364, 7.682, 6.399], [7.902, 3.769, 6.584], [8.719, 7.281, 10.376], [3.512, 1.737, 10.675], [0.332, 0.782, 6.474], [10.494, 8.426, 7.764], [4.403, 1.999, 9.302], [10.331, 9.633, 8.853], [9.469, 2.91, 8.58], [9.081, 4.229, 10.77], [4.723, 3.605, 9.18], [4.804, 6.548, 9.063], [5.78, 1.174, 9.423], [10.488, 4.592, 6.876], [1.016, 7.548, 5.465], [10.212, 3.521, 9.859], [3.54, 8.05, 6.093], [9.413, 3.357, 7.019], [7.123, 7.512, 13.98], [0.086, 8.153, 17.396], [0.295, 0.471, 8.077], [0.317, 2.323, 10.764], [10.304, 8.426, 6.134], [7.83, 8.091, 12.63], [1.853, 0.997, 6.038], [0.69, 9.577, 11.814], [9.334, 5.869, 12.65], [4.202, 1.387, 12.129], [4.071, 2.573, 15.933], [9.862, 1.719, 11.949], [9.912, 2.078, 6.152], [6.963, 6.157, 6.095], [7.346, 4.089, 12.82], [0.841, 4.589, 9.356], [3.625, 4.202, 6.197], [1.872, 6.428, 7.596], [2.223, 9.571, 12.24], [7.848, 8.312, 9.463], [3.73, 8.574, 10.294], [5.441, 5.051, 9.498], [8.441, 1.257, 11.433], [3.558, 1.579, 7.966], [3.666, 2.724, 5.507], [3.302, 1.69, 13.441], [4.933, 8.168, 9.316], [4.653, 10.239, 12.083], [4.324, 0.111, 5.892], [2.386, 6.914, 6.112], [5.187, 4.408, 6.564], [7.48, 7.823, 7.998], [9.107, 7.334, 11.965], [4.714, 9.126, 6.436], [2.556, 3.998, 7.42], [10.421, 8.223, 12.286], [8.866, 4.314, 12.37], [5.958, 4.92, 12.64], [0.118, 0.41, 12.555], [6.7, 4.818, 6.941], [1.29, 4.928, 7.832], [9.806, 4.734, 15.358], [8.742, 9.662, 9.321], [6.107, 5.607, 25.252], [0.857, 8.361, 23.492], [2.581, 3.161, 19.849], [0.848, 5.634, 23.301], [8.973, 5.966, 17.636], [7.736, 10.081, 19.5], [3.976, 7.899, 16.253], [4.361, 8.363, 23.48], [4.359, 0.388, 23.295], [6.107, 0.357, 25.248], [0.405, 7.507, 20.253], [2.604, 5.609, 25.246], [9.609, 9.481, 23.79], [7.855, 1.644, 24.885], [2.618, 4.426, 21.604], [7.856, 6.893, 24.882], [0.819, 0.688, 21.25], [6.101, 5.295, 17.58], [8.59, 2.029, 15.511], [4.357, 1.646, 24.879], [4.355, 3.112, 23.49], [4.346, 0.525, 21.236], [5.848, 4.324, 21.545], [9.606, 8.046, 25.317], [4.16, 9.393, 20.034], [7.909, 0.68, 21.198], [6.104, 8.049, 25.304], [4.393, 5.641, 21.119], [4.356, 6.898, 24.874], [2.238, 9.036, 14.884], [6.104, 2.798, 25.314], [6.174, 9.681, 21.567], [0.852, 3.109, 23.489], [9.604, 5.604, 25.252], [7.863, 8.358, 23.492], [9.886, 6.583, 15.989], [9.602, 4.228, 23.782], [9.603, 2.796, 25.31], [2.729, 7.466, 18.342], [9.821, 4.562, 21.582], [9.609, 9.0, 19.327], [2.603, 4.229, 23.782], [9.609, 9.799, 21.377], [2.61, 8.048, 25.303], [2.342, 8.464, 20.119], [9.61, 0.356, 25.261], [9.653, 3.363, 20.007], [2.755, 6.913, 21.264], [2.604, 2.798, 25.309], [2.61, 9.481, 23.778], [7.862, 0.382, 23.304], [4.358, 5.633, 23.297], [5.506, 6.848, 19.926], [0.855, 1.645, 24.881], [2.611, 0.357, 25.246], [2.642, 1.739, 21.324], [2.447, 9.768, 21.733], [4.465, 1.88, 19.622], [6.15, 3.133, 19.913], [6.107, 4.23, 23.784], [7.853, 3.105, 23.49], [0.854, 6.895, 24.881], [9.587, 1.886, 21.488], [4.146, 4.516, 19.416], [7.854, 5.632, 23.3], [0.934, 5.774, 21.173], [0.961, 4.549, 19.574], [5.327, 10.278, 18.138], [0.852, 0.386, 23.3], [4.512, 0.207, 15.882], [6.113, 9.481, 23.779], [6.108, 8.834, 19.595], [6.168, 7.88, 17.641], [1.042, 9.985, 19.564], [10.156, 2.9, 15.617], [7.802, 4.574, 19.665], [0.932, 1.413, 15.701], [3.908, 7.666, 12.772], [2.603, 0.464, 14.997], [6.081, 8.573, 14.592], [7.344, 10.252, 16.431], [3.459, 3.758, 14.68], [6.104, 2.394, 17.76], [9.727, 3.031, 13.015], [6.147, 1.714, 21.367], [1.919, 8.378, 16.779], [8.16, 1.328, 17.453], [9.646, 0.11, 17.996], [4.431, 6.34, 17.501], [2.721, 2.188, 18.005], [9.983, 2.794, 17.534], [7.43, 6.068, 18.61], [0.753, 2.062, 19.688], [2.253, 10.177, 17.146], [1.373, 6.845, 15.562], [3.244, 7.169, 14.538], [6.645, 0.624, 11.066], [0.897, 1.075, 17.834], [4.56, 4.306, 13.165], [5.812, 9.329, 16.334], [8.326, 7.277, 15.038], [6.238, 6.222, 13.58], [5.7, 1.954, 12.131], [1.679, 3.724, 14.624], [8.022, 7.662, 19.559], [3.772, 5.392, 15.641], [4.513, 1.478, 17.537], [7.978, 2.134, 19.561]]}, "run_times": ["melt and quench of 2 cells with the learned potential PET-MAD, 64 runs (180 atoms): 2,268 to 5,567 s each on 4 vCPUs (AMD EPYC, Intel Xeon).", "r²SCAN relaxation, 128 runs (180 atoms): 93 to 1,139 s each on 16 vCPUs (AMD EPYC, Intel Xeon).", "HSE06 single point, 4 runs (180 atoms): 490 to 1,133 s each on 16 vCPUs (AMD EPYC, Intel Xeon)."]}